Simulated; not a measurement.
{"formula": "Hg3Se2Cl2", "space_group": "I2_13", "property": "point defect", "of": {"defect": "interstitial H"}, "method": {"name": "HSE06 supercell at one k-point, with the atoms held where r²SCAN+rVV10 left them after a search in PBEsol, and corrected for its size", "program": "VASP 6.6.1, with our DFT code for the band gap and the permittivities, and pydefect 0.10.1 for the correction", "known_error": "Hydrogen's levels were 0.09 eV from measured ones on average in eight semiconductors."}, "notes": ["Charges from +1 to −1 were calculated, in a supercell of 56 atoms whose images lie 12.8 Å apart. There, at one mean-value k-point, away from Γ, VASP relaxed twelve defect structures with PBEsol, and then, with r²SCAN+rVV10, the best at each charge that the defect held. A relaxation stops, often at its first step in the second functional, once it is predicted to gain under 4 meV more in the first or 8 meV in the second, and that gain is counted. One that runs out of steps may have up to 50 meV left. The size correction (after Kumagai and Oba) uses a static permittivity of 14.2.", "Only its likeliest places were calculated, so a lower one may have been missed. Only the nearest neighbours are listed, so longer bonds may be left out.", "The remaining notes are on the crystal's structure and ground state.", "The gap in r²SCAN+rVV10 is typically 20 to 30% too narrow, by our tests."], "caution": "Some of these results are doubtful; see the notes after them.", "structure": {"cell": {"a": 9.058}, "sites": [["Hg", "12b", 0.3084, 0, 0.25], ["Se", "8a", 0.2768, 0.2768, 0.2768], ["Cl", "8a", 0.0189, 0.0189, 0.0189]], "relaxed_in": "r²SCAN+rVV10", "starting_structure": "a measured one from the Crystallography Open Database"}, "values": {"host_band_gap_eV": 2.89, "stable_charges": [1, -1], "transition_levels": [{"charges": "+1/-1", "above_valence_band_eV": 2.54, "below_conduction_band_eV": 0.35}]}, "ground_state": {"method": "r²SCAN+rVV10", "program": "our DFT code", "energy_above_hull_meV_per_atom": 0, "magnetic_order": "none"}, "notes_on_the_results": {"notes": ["VASP then ran HSE06 on four of the defect's structures and on the perfect cell, with the atoms held. Those are the states that were stable in r²SCAN or might become so, and the hybrid hasn't tested any other charge. The valence-band top is the perfect cell's highest level, moved by r²SCAN's step from its k-point to the true top, and the gap of 2.9 eV is HSE06's by our DFT code. These values leave out spin–orbit coupling, which narrows the ground state's gap by 0.02 eV.", "As the Fermi level rises through the gap, the defect's charge goes from +1 to −1. (+1/−1) lies 2.54 eV above the valence-band top and 0.35 eV below the conduction-band bottom. It takes more than one electron at once (negative U), and there the charge 0 lies 0.33 eV higher by a hydrogen-like estimate.", "Counting from the valence-band top, the study from r²SCAN+rVV10's energies, in the same gap, has (+1/−1) at 2.36 eV.", "At a charge of +1, it has 1 Cl at 1.38 Å. At a charge of −1, it has 1 Hg at 1.65 Å, and one Hg atom has moved 1.0 Å off its site.", "HSE06 often makes so wide a gap too narrow, by a few tenths of an eV or, in the widest, by over 2 eV, so levels may lie further from one edge or both than is given, and one just inside the true gap may be missed."]}, "run_times": {"this_property": ["Our DFT code, r²SCAN single point, 2 runs (14 atoms): 10 s (3×3×3 k-mesh) and 23 s (5×5×5 k-mesh) on 4 vCPUs (Intel Xeon).", "Our DFT code, r²SCAN single point with band energies, 2 runs (14 atoms, 3×3×3 k-mesh): 20 s (bands at 9 k-points) and 23 s (bands at 22 k-points) on 4 vCPUs (Intel Xeon).", "Our DFT code, HSE06 single point with band energies (14 atoms, 3×3×3 k-mesh, bands at 1 k-point): 30 s on 16 vCPUs (AMD EPYC).", "Our DFT code, r²SCAN single point with band energies (14 atoms, 4×4×4 k-mesh, bands at 4 k-points): 19 s on 4 vCPUs (Intel Xeon).", "Our DFT code, r²SCAN DFPT Γ-point phonons, permittivity and Born charges with their ground state (14 atoms, 4×4×4 k-mesh, further k-points of its own for the field's response): 45 s on 16 vCPUs (AMD EPYC).", "pydefect, finite-size charge corrections, 19 runs: 2 to 3 s each on 4 vCPUs, summing to 47 s.", "Its runs, timed or not, include those on the perfect crystal, and the semilocal search for the defect's structures."]}}